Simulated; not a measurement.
{"formula": "PdPt9Al2", "space_group": "P4/mmm", "property": "electric field gradients and quadrupole couplings", "method": {"name": "r²SCAN", "program": "dft", "known_error": "In our tests on 74 crystals, 83 quadrupole couplings of various elements lay typically 10% from the measured ones, and within 25% four times in five, though small ones can be far off."}, "notes": ["Spin–orbit coupling is left out, which can move the gradients at and beside Pt. In our tests it moved some heavy elements' by next to nothing, and Bi's in Bi₂Se₃ by over half."], "caution": "Some of these results are doubtful; see the notes after them.", "values": {"sites": null}, "structure": {"cell": {"a": 3.912, "c": 11.666}, "sites": [["Pd", "1a", 0, 0, 0], ["Pt", "1c", 0.5, 0.5, 0], ["Pt", "2e", 0, 0.5, 0.5], ["Pt", "2h", 0.5, 0.5, 0.3363], ["Pt", "4i", 0, 0.5, 0.1724], ["Al", "2g", 0, 0, 0.331]], "relaxed_in": "r²SCAN", "starting_structure": "a calculated one from the Alexandria database"}, "ground_state": {"method": "r²SCAN", "program": "dft", "energy_above_hull_meV_per_atom": 15, "magnetic_order": "none"}, "notes_on_the_results": {"notes": ["The gradients are for atoms at rest. Vzz is the tensor's principal value of largest size, in 10²¹ V/m², and η its asymmetry. A site's number counts its element's sites in the structure's order. None is given as a value, since a gradient at Pt didn't settle.", "The gradient at Pt1 didn't settle, since its Vzz of about +1.27 changes by 0.63 on a coarser mesh of k-points.", "At Pt2, Vzz = −14.5 at right angles to c and η = 0.18.", "At Pt3, Vzz = −12.0 along c and η = 0.", "At Pt4, Vzz = −7.26 at right angles to c and η = 0.06. A coarser mesh of k-points changes it by 5%.", "By Löwdin's projections, Pt2's d orbitals hold 8.96 electrons, and dxy + dx²−y² − (dxz + dyz)/2 − dz² is +0.06, with z along the axis of Vzz; Pt3's d orbitals hold 8.95 electrons, and dxy + dx²−y² − (dxz + dyz)/2 − dz² is +0.06, with z along the axis of Vzz; Pt4's d orbitals hold 8.97 electrons, and dxy + dx²−y² − (dxz + dyz)/2 − dz² is +0.04, with z along the axis of Vzz. These counts move charge from anions to cations, so they compare only between sites with like neighbours, and to about 0.03 electron. A positive imbalance makes Vzz more positive, but uneven p orbitals, which aren't counted, often outweigh it.", "Vzz at other sites: Pd −2.92, Al −0.25.", "At another element's site that isn't called unsure, a coarser mesh of k-points may change the gradient by up to a quarter, or by 0.04 × 10²¹ V/m² where it is small."]}, "run_times": {"this_property": ["r²SCAN single point with electric field gradients (12 atoms, 1,024 k-points, 800 eV cutoff): 35 s on 16 vCPUs (AMD EPYC).", "r²SCAN single point with electric field gradients (12 atoms, 486 k-points, 800 eV cutoff): 63 s on 4 vCPUs (AMD EPYC).", "r²SCAN single point (12 atoms, 486 k-points): 33 s on 4 vCPUs (AMD EPYC).", "Together these used 16 vCPU-minutes."]}}